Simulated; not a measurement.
{"series": "Loss of PF3 from Pt(PF3)ₙ as a neutral molecule, in the gas", "what_changes": "the number of ligands, n", "about": "These values are gathered from the members' own records, and the series may have further members that aren't given here. A pair of members is compared in the methods that have both. The methods disagree on it if two put it in opposite orders, each by more than any stated margin, and it's otherwise too close to tell if one is within that margin. Signs are counted likewise. A percentage is null where the mean size is within the margin. Agreement between methods doesn't show that they're right.", "quantities": [{"quantity": "the reaction's enthalpy at 298 K, in kJ/mol", "methods_and_checks": ["Single points, in Gaussian bases, on PBE0-D3(BJ) structures, with shared vibrational and spin–orbit terms. CCSD(T) is in a triple-zeta basis, with MP2's correction to quadruple zeta. A member may never have been made. The check that follows covers only the members that are marked as within it. On 25 measured binding enthalpies of neutral ligands (mostly CO on transition metals, and amines and ethers on group 13), ωB97M-V is off by a mean of 13 kJ/mol (12%), and misses the marks that were set beforehand."], "members": [{"member": "Pt(PF3)4", "ωB97M-V": 114.6, "PBE0-D3(BJ)": 123.2, "r²SCAN-D4": 128.3, "ωB97M(2)": 123.7, "CCSD(T)": 112.0}, {"member": "Pt(PF3)3", "ωB97M-V": 128.5, "PBE0-D3(BJ)": 136.6, "r²SCAN-D4": 140.7, "ωB97M(2)": 131.9, "CCSD(T)": 117.1}, {"member": "Pt(PF3)2", "ωB97M-V": 173.6, "PBE0-D3(BJ)": 188.2, "r²SCAN-D4": 194.4, "ωB97M(2)": 183.4, "CCSD(T)": 172.4}], "agreement": {"margin": 4.0, "all methods": {"on_each_member's_sign": {"agree": 3, "disagree": 0}, "on_each_pair's_order": {"agree": 3, "disagree": 0}}, "PBE0-D3(BJ) against ωB97M-V": {"on_each_member's_sign": {"agree": 3, "disagree": 0}, "on_each_pair's_order": {"agree": 3, "disagree": 0}, "mean_difference": 10.4, "mean_absolute_difference_as_percent_of_the_mean_size": 7.5, "mean_absolute_difference_in_changes_between_members_as_percent_of_their_mean_size": 11.0}, "r²SCAN-D4 against ωB97M-V": {"on_each_member's_sign": {"agree": 3, "disagree": 0}, "on_each_pair's_order": {"agree": 3, "disagree": 0}, "mean_difference": 15.6, "mean_absolute_difference_as_percent_of_the_mean_size": 11.2, "mean_absolute_difference_in_changes_between_members_as_percent_of_their_mean_size": 14.6}, "ωB97M(2) against ωB97M-V": {"on_each_member's_sign": {"agree": 3, "disagree": 0}, "on_each_pair's_order": {"agree": 3, "disagree": 0}, "mean_difference": 7.43, "mean_absolute_difference_as_percent_of_the_mean_size": 5.4, "mean_absolute_difference_in_changes_between_members_as_percent_of_their_mean_size": 10.8}, "CCSD(T) against ωB97M-V": {"on_each_member's_sign": {"agree": 3, "disagree": 0}, "on_each_pair's_order": {"agree": 3, "disagree": 0}, "mean_difference": -5.07, "mean_absolute_difference_as_percent_of_the_mean_size": 3.6, "mean_absolute_difference_in_changes_between_members_as_percent_of_their_mean_size": 17.3}}}, {"quantity": "the length of the bond that breaks, in Å", "methods_and_checks": ["Relaxed in PBE0-D3(BJ), in the DFT code. On 33 measured gas-phase bond lengths, PBE0-D3(BJ) is off by a mean of 0.009 Å (0.5%), and passes the marks that were set beforehand."], "members": [{"member": "Pt(PF3)4", "PBE0-D3(BJ)": 2.226}, {"member": "Pt(PF3)3", "PBE0-D3(BJ)": 2.209}, {"member": "Pt(PF3)2", "PBE0-D3(BJ)": 2.175}]}]}